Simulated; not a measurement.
{"formula": "Ca6CuAg2", "space_group": "Immm", "property": "orbital make-up of the electronic states", "method": {"name": "r²SCAN, with Löwdin's projections of the states", "program": "our DFT code", "known_error": "In our tests on 61 crystals, our DFT code and VASP agreed within 0.05 eV on a centre and 1 point on a share nine times in ten, but another choice of orbitals often changes a share by 10 to 60% of itself, and typically moves a centre by 0.1 eV, or by 0.3 for an early metal's d and 0.7 for a metal's p."}, "notes": ["Our DFT code projects the states on free atoms' orbitals, made orthogonal by Löwdin's method, and our own script averages over energy, so counts and shares are approximate.", "A shell's centre is the mean energy of the middle 80% of its filled states, over all its element's atoms, and its marks are the means around their 10% and 90% points. Its count includes its share of the bonds, so a formally empty shell has one too.", "Energies are from the Fermi level, and states are counted down to −12 eV. A shell may have gaps between its marks, so its centre is a mean and needn't be a level. Weight in a distant band can pull a mark far out, and the centre too.", "Densities of states are of both spins, and are converged to about 5%, except beside narrow peaks and in dips. Those at the Fermi level are averaged over about 0.1 eV, so beside a steep edge they take in its tail.", "The empty d shell of Ca is projected on for the shares, and not for the counts.", "The d shell of Ca is wide enough to take in part of the neighbours' states, so its weight at the Fermi level can be too high."], "caution": "Some of these results are doubtful; see the notes after them.", "values": {"filled_shells": {"Cu 3d": {"electrons_per_atom": 9.9, "centre_eV": -2.47, "lower_mark_eV": -2.6, "upper_mark_eV": -2.3}, "Ag 4d": {"electrons_per_atom": 9.9, "centre_eV": -5.28, "lower_mark_eV": -5.7, "upper_mark_eV": -4.9}}, "states_at_the_fermi_level_per_eV_per_atom": 0.82, "mean_states_per_eV_per_atom_in_ranges_from_the_fermi_level": {"−1.5 to 0 eV": 0.48, "−0.3 to 0 eV": 0.62, "0 to 0.3 eV": 0.97, "0 to 1.5 eV": 0.92}, "shares_at_the_fermi_level_percent": {"Ca 3d": 56, "Ag 4d": 1, "Cu 3d": 1, "the rest": 42}, "states_at_the_fermi_level_per_eV_per_atom_of_its_element": {"Ca 3d": 0.69, "Cu 3d": 0.049, "Ag 4d": 0.025}}, "structure": {"cell": {"a": 9.96, "b": 10.186, "c": 10.862}, "sites": [["Ca", "8l", 0, 0.1881, 0.2464], ["Ca", "8m", 0.3003, 0, 0.3339], ["Ca", "8n", 0.2717, 0.1745, 0], ["Cu", "2a", 0, 0, 0], ["Cu", "2c", 0.5, 0.5, 0], ["Ag", "4g", 0, 0.3406, 0], ["Ag", "4j", 0.5, 0, 0.127]], "relaxed_in": "r²SCAN", "starting_structure": "a calculated one from the Alexandria database"}, "ground_state": {"method": "r²SCAN", "program": "our DFT code", "energy_above_hull_meV_per_atom": 78, "magnetic_order": "none"}, "notes_on_the_results": {"notes": ["Within 1.5 eV of the Fermi level the density of states, per eV and atom and averaged over about 0.1 eV, is highest (1.12) at +0.70 eV. Within 1.5 eV of the Fermi level it is lowest (0.27) at −1.20 eV.", "The rest of the states lies in shells that aren't named, such as most elements' outer s, or in no orbital, as between the atoms. At the Fermi level it is so large that the named shells are a poor description. Most metals' empty p shells aren't projected on, so their neighbours' counts and shares take in part of that weight."]}, "run_times": {"this_property": ["Our DFT code, r²SCAN single point with density of states, 2 runs (18 atoms, 5×5×5 k-mesh, 9×9×9 k-mesh for the density of states): 2.1 to 2.3 min each on 16 vCPUs (Intel Xeon).", "Of these, the runs added for the analysis of the shells (methods run: r²SCAN) used 33 vCPU-minutes.", "Of these, the runs added for the analysis of the Fermi level (methods run: r²SCAN) used 37 vCPU-minutes.", "A calculation may also rest on runs that weren't added for it."]}}